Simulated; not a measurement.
{"formula": "PtS2", "space_group": "P-3m1", "property": "the optical frequencies, with the atoms that move in each", "method": {"name": "lattice dynamics at Γ, starting from the crystal as relaxed in PBE", "program": "our DFT code", "run_in": "PBE", "as_run": ["Our DFT code calculated the vibrations at Γ by perturbation theory in PBE, for the relaxed crystal."], "in_general": "The harmonic frequencies at the zone centre of the primitive cell are calculated in the ground state's own method and magnetic order, for a metal or an insulator. They leave out the longitudinal shift, anharmonicity and the rest of the zone, so they can't show that a crystal is stable. Against 15 or more crystals' measurements, r²SCAN's and HSE06's highest frequency was typically 2 or 3% off, more if soft. Our DFT code gives the force constants, or VASP the forces on displaced atoms, from which our own scripts take them. The scripts impose the crystal's symmetry and the acoustic sum rule, and find the modes."}, "notes": ["Our DFT code calculated the vibrations at Γ by perturbation theory in PBE, for the relaxed crystal."], "caution": "Some of these results are doubtful; see the notes after them.", "structure": {"cell": {"a": 3.577, "c": 6.494}, "sites": [["Pt", "1a", 0, 0, 0], ["S", "2d", "1/3", "2/3", 0.189]], "relaxed_in": "PBE", "starting_structure": "a measured one from the Crystallography Open Database"}, "values": {"lowest_optical_vibration_at_Γ_in_cm⁻¹": 287, "highest_vibration_at_Γ_without_the_longitudinal_shift_in_cm⁻¹": 324}, "notes_on_the_results": {"notes": ["Optical vibrations at Γ in cm⁻¹, each with the element that has the largest share of its kinetic energy: 287 (×2, 100% S), 305 (×2, 75% S), 317 (75% S), 324 (100% S). In a polar crystal these are the transverse frequencies.", "Each element's frequency in cm⁻¹, if one of its atoms moved in every primitive cell, all in step, with the other atoms held, as a root mean square over sites and directions: Pt 154 and S 285. That leaves out the forces between an atom and its own copies, the nearest 3.6 Å away, so an atom that moved alone could be far faster. The root mean square of all the frequencies at Γ, with the three acoustic ones as zero, is 249 cm⁻¹."], "on_the_method": {"caveats": ["Its layers, chains or molecules are all but unbound in this functional, so its volume probably depends on where the relaxation stopped."]}}, "run_times": {"this_calculation": ["Our DFT code, PBE DFPT Γ-point phonons with their ground state (3 atoms, 243 k-points): 5 s on 4 vCPUs (AMD EPYC)."]}}